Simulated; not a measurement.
{"series": "the Si 2p line of Si that is bonded to two O and two Si at an interface, from that of the Si₀.₇₅Ge₀.₂₅ there, by the stack", "what_changes": "the stack, and the atom's own place and strain", "about": "These values are gathered from the members' own records, and the series may have further members that aren't given here. A pair of members is compared in the methods that have both. The methods disagree on it if two put it in opposite orders, each by more than any stated margin, and it's otherwise too close to tell if one is within that margin. Signs are counted likewise. A percentage is null where the mean size is within the margin. Agreement between methods doesn't show that they're right.", "quantities": [{"quantity": "its shift, in eV", "methods_and_checks": ["XPS binding energies by ΔSCF in VASP 6.6.1, with plane waves to 420 eV and PAW potentials, in the screened hybrid HSE06, the meta-GGA r²SCAN and the GGA PBEsol, each self-consistent. A binding energy is the total energy with one core electron taken from one atom, less the ground state's, with the atoms held. The valence electrons relax about the hole. The hole is spherical and has no spin, and the other core electrons are frozen, so there are no multiplets, spin–orbit splittings, satellites or widths. The structures were relaxed beforehand in our DFT code's HSE06. The runs have the one k-point (¼, ¼, ¼). The electron leaves the cell, and the hole's periodic images are removed by this study's own solution of Komsa and Pasquarello's model, with the layers' calculated optical permittivities. That leaves a lone hole at its nearest interface, with the thick layer on each side going on for ever, and with any layer of under 8.5 Å between them as it is. No layer has free carriers. Each binding energy is calculated as a difference from the same line in a gas, and put on an absolute scale by the measured Si 2p at 107.3 eV in SiH₄ (as given in Ozaki, arXiv:1607.05544, 2016). A shift uses no measured value. The valence edge of Si₀.₇₅Ge₀.₂₅ is its bulk's, at the layer's middle in the clean stack, in each functional's own bands, and a crystal's includes spin–orbit coupling. Its distance from this cell's last filled level is our DFT code's, with r²SCAN's for PBEsol. A measurement from the Fermi level is higher by that level's height over the edge. Against measurements, this study's HSE06 values (r²SCAN's at metals) were off on average by 0.32 eV (28.4%) in 55 shifts of atoms at interfaces or defects (with the right sign in 50 of the 51 of 0.3 eV or more), 0.33 eV (12.1%) in 16 shifts between layers (with the right sign in 16 of the 16 of 0.3 eV or more) and 0.42 eV (42% of a typical shift of 1 eV) in 38 lines counted from another element's or from a metal's Fermi level. Our marks are 25% with nine right signs in ten for each of the first two groups, and 0.5 eV for the third. By those, the first misses. Without GeO₂'s values, whose miss led us to change Ge's PAW file, the first group was 0.29 eV (26.6%) off, and the first misses. 49 more measured values have no calculated one. A measured peak's assignment to a bonding is itself often inferred, and some were measured on another shell, as Ga's and Ge's 3d. Of the shifts in the first two groups, Si's 36 were 0.20 eV (10.8%) off. As a test of the frozen core, HSE06's shifts between gas molecules were set against all-electron ΔSCF in PySCF: Si 2p was, on average over 5 shifts, 0.26 eV (12%) too large. Each value is one atom's, in one small model, and atoms of one bonding differ by a few tenths of an eV in a glass. The core is frozen but for the hole."], "members": [{"member": "Si104 in a stack of SiO₂ on strained Si₀.₇₅Ge₀.₂₅(001), 0.9 Å into the Si₀.₇₅Ge₀.₂₅ from interface 1", "note": "The disorder of so small a cell leaves a built-in field of about 0.5 V/nm in the film, in HSE06, which shifts its levels with depth. The alloy's order has two planes of pure Si and two of half Ge in turn, which a trend with depth will follow. The three planes beside interface 2 have no Ge.", "HSE06": 1.66, "r²SCAN": 1.69, "PBEsol": 1.48}, {"member": "Si128 in a stack of SiO₂ on relaxed Si₀.₇₅Ge₀.₂₅(001), 0.2 Å into the amorphous SiO₂ from interface 1", "note": "The alloy's order has two planes of pure Si and two of half Ge in turn, which a trend with depth will follow.", "HSE06": 1.62, "r²SCAN": 1.64, "PBEsol": 1.44}, {"member": "Si8 in a stack of HfO₂/SiO₂ on Si₀.₇₅Ge₀.₂₅(001), 0.3 Å into the Si₀.₇₅Ge₀.₂₅ from interface 4", "HSE06": 1.84, "r²SCAN": 1.87, "PBEsol": 1.66}], "agreement": {"margin": 0.1, "all methods": {"on_each_member's_sign": {"agree": 3, "disagree": 0}, "on_each_pair's_order": {"agree": 2, "disagree": 0, "too_close_to_tell": 1}}, "r²SCAN against HSE06": {"on_each_member's_sign": {"agree": 3, "disagree": 0}, "on_each_pair's_order": {"agree": 2, "disagree": 0, "too_close_to_tell": 1}, "mean_difference": 0.0267, "mean_absolute_difference_as_percent_of_the_mean_size": 1.6, "mean_absolute_difference_in_changes_between_members_as_percent_of_their_mean_size": 4.5}, "PBEsol against HSE06": {"on_each_member's_sign": {"agree": 3, "disagree": 0}, "on_each_pair's_order": {"agree": 2, "disagree": 0, "too_close_to_tell": 1}, "mean_difference": -0.18, "mean_absolute_difference_as_percent_of_the_mean_size": 10.5, "mean_absolute_difference_in_changes_between_members_as_percent_of_their_mean_size": 0.0}}}]}